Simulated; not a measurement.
{"subject": "A step of wet etching: the Y–O bond of Y(OH)₂(H₂O)–OY(OH)₂(H₂O), attacked in water by H₃PO₄, with 3 further water molecules", "context": "The cluster is a free molecule that stands for one site of Y₂O₃, with no lattice to hold it. A metal starts with at most four neighbours here, fewer than it has in many solids, and so may react far more easily than its film. Its levels include its uptake of water, which is taken to be fast, so they aren't like for like with a nonmetal's. It can take up only the case's own few waters, which it shares with any second metal, so it may still have too few. The etchant is met in hot phosphoric acid. Clusters and etchants are crossed systematically, so this needn't be a workable etch, and one step's rate isn't a film's etch rate.", "cluster_smiles": "[OH][Y]([OH])(<-[OH2])[O:2][Y:1]([OH])([OH])<-[OH2]", "etchant_smiles": "[OH:3]P(O)(O)=O", "numbered_atoms": "1 is the centre, 2 leaves it, and 3 or an atom like it attacks. Protons on N, O, S and halogens are free to move, so the names are of the starting forms.", "total_charge": 0, "method": {"search": "A learned potential (OrbMol-v2), with a correction for the solvent that we fitted to DFT, searched at random for the complexes, intermediates and saddles, with protons passing directly or by way of the other molecules. It kept only paths on which the named etchant breaks the named bond, though a water may bind the centre too, and which leave the cluster's other bonds whole. So an attack by another of the molecules, on another bond or on a capping group may be faster. It also left out structures with a further bridge to a metal, which can be much lower. Most of that search ran on a quicker network that we taught to copy the potential, which then refined the lowest. A second search tried more of the waters on each metal, and other ways of sharing them and their protons, at the minima and saddles of the likelier paths, and a third did so again at those that then seemed to decide the barrier. DFT converged those that seemed clearly lower, and ωB97M-V chose among them. B3LYP-D4 binds each of a metal's ligands about 10 kJ/mol more weakly than ωB97M-V. That, and its liking for H₃O⁺, were then allowed for in choosing those forms, the paths and the side wells. All structures are closed shells, so no path by way of radicals, or of the solid's own electrons and holes, was searched.", "structures_and_vibrations": "B3LYP-D4 in PySCF, in a C-PCM continuum of water with SMD's radii (but at least 2 Å for metals), then converged the lowest candidates, followed each saddle downhill to both its ends by relaxations in short steps, and gave the vibrations, by differences of its forces. Its basis is def2-SVP on H to F, and def2-TZVP on heavier atoms without the main groups' f functions, with diffuse functions on N, chalcogens and halogens. Every structure, vibration and energy here is from DFT or beyond. ", "energies": "Final energies are single points by PySCF, in the def2-TZVPD basis with density fitting, in SMD's continuum of water at 25 °C, with SMD18's radii for Br and I and at least 2 Å for each metal. Elements past Kr have def2's scalar-relativistic core potentials, and there is no other relativity, no spin–orbit coupling and no counterpoise correction. The second continuum is C-PCM, with 1.2 times the van der Waals radii (1.32 Å for H, and at least 2.4 Å for metals) and no surface tensions. The values in a vacuum are on the same structures. There most ions with two or more negative charges don't bind their last electrons, which only the basis holds in. CCSD(T) is a composite estimate of its basis limit in a vacuum, with ωB97M-V's solvation energy added: Hartree–Fock in quadruple zeta, MP2's correlation extrapolated from triple and quadruple zeta (both by PySCF), and Psi4's DLPNO-CCSD(T) less its local MP2 in triple zeta, with its normal cut-offs, but for a tight one on pairs and looser ones on triples. The bases are jun-cc-pV(n+d)Z for H, B to F and Al to Cl, cc-pwCVnZ for the d block, and aug-cc-pwCVnZ less its highest diffuse shell for the heavier p block, with core potentials from Cu on. The d block's outer cores and the heavier p block's d shells are correlated, and other cores are frozen. On 14 small reactions of ours, the local approximation was 0.014 eV (0.6% of their mean size) from canonical CCSD(T) on average, and at most 0.04 eV (3%), and bound every complex a little too weakly.", "charges_and_bond_orders": "Charges, Wiberg's bond orders (both in intrinsic atomic orbitals) and frontier levels are ωB97M-V's in SMD. Atoms are numbered by their lines in that point's own structure, and angles are in degrees.", "free_energies": "A free energy adds to each method's energy the zero-point and thermal terms of a rigid rotor and harmonic oscillator, with Grimme's free-rotor entropy for soft modes, at 1 mol/L. Each state is the lowest arrangement that was found for it, with no symmetry number or entropy of conformers, so values are for one bond. Changes of conformer and of hydrogen bonds, the moves of protons away from an intermediate's centre or within the reactants' and products' complexes, and a metal's uptake of water are all taken to be fast.", "barriers_and_rates": "The barrier is the largest rise in free energy along the path, from the separate reactants, their complex, or any intermediate that is reached before that rise's top. B3LYP-D4, with estimated thermal terms, judges which minima off the path are so reached. But where such a minimum seemed deep enough to raise the barrier, and its way in lay within about 30 kJ/mol of that top, ωB97M-V at 25 °C settles it for all methods. Every method's barrier is along the path that is lowest by ωB97M-V, which needn't be its own lowest. Rates are Eyring's, with no tunnelling or recrossing. The continuum is that of pure water at 25 °C at every temperature, which is a rough stand-in for a hot or concentrated bath, and its own entropy is counted in the energy. Bringing molecules together costs a gas's entropy here, so a barrier from the separate reactants probably grows too fast with temperature, by roughly 15 kJ/mol in 100 K, and these rates give no reliable activation energy."}, "known_errors": "These calculations missed their check against measurements, in every method. On 31 measured rates of molecules in water, ωB97M-V's barriers are 13 kJ/mol (17%) off on average, which is over a hundredfold in rate. It orders 49 of 53 clearly different pairs of molecules' rates rightly, but its differences are about as far off as the measured ones are large. Against 19 etch rates of Si, Ge and their compounds, each taken as one site's barrier, it's 27 kJ/mol (30%) off, and orders only 16 of 21 clear pairs rightly, so it doesn't predict selectivities. Its 22 activation energies are 30 kJ/mol (51%) too low on average. No molecule tested an oxidation, fluoride's attack on Si, or any bond of Si or Ge but Si–O, and nothing tested HfO₂, ZrO₂, a low-k film or any III–V compound but AlN. For metals, ωB97M-V's barriers are 15 kJ/mol (29%) too low on average for eight exchanges on dissolved Al and Ga. Against nine etch rates of metals' oxides they are 44 (54%) too low, and order only 8 of 14 clear pairs rightly. In our own tests, three new searches in place of the one, with an earlier and less thorough way of following them up, moved 102 barriers by 4 kJ/mol (6%) on average, 13 of them by over 10, and by at most 26. Converging and vibrating the structures again in a triple-zeta basis on every atom moved 21 smaller cases' barriers by 1.2 kJ/mol (1.4%) on average, and by at most 4. The forces leave out the grid's response. Adding it, on a finer grid, moved 34 structures' free energies by 0.3 kJ/mol on average (0.4% of a typical barrier), and by at most 3.", "separate_reactants": {"about": "The zero of every level is the cluster alone at 1 mol/L, and the etchant together with its waters at 1 mol/L, each in the continuum. The cluster's form has OH(Y) and OH(Y)(Y) in place of the named form's O(Y)(Y) and OH₂(Y), since none was found that is clearly lower by ωB97M-V. Its metal has taken up no more water there, so the other levels include any that it then binds.", "cluster": {"centre": "Y6", "centre's_charge": 1.62, "centre's_neighbours": [{"atoms": "Y6–O5", "group": "OH(Y), which leaves", "length_ang": 2.226, "bond_order": 0.5, "charge": -0.84, "hydrogen_bonds_accepted": 0}, {"atoms": "Y6–O7", "group": "OH", "length_ang": 2.124, "bond_order": 0.77, "charge": -0.94, "hydrogen_bonds_accepted": 0, "angle_from_the_leaving_atom": 111}, {"atoms": "Y6–O8", "group": "OH₂", "length_ang": 2.311, "bond_order": 0.38, "charge": -0.75, "hydrogen_bonds_accepted": 0, "angle_from_the_leaving_atom": 98}, {"atoms": "Y6–O9", "group": "OH", "length_ang": 2.131, "bond_order": 0.74, "charge": -0.95, "hydrogen_bonds_accepted": 0, "angle_from_the_leaving_atom": 109}], "highest_filled_eV": -10.393, "lowest_empty_eV": 0.466, "imaginary_modes_counted_as_real_per_cm": ["24i"]}, "etchant_with_its_waters": {"molecules": "H₃PO₄ + 3 H₂O", "highest_filled_eV": -11.023, "imaginary_modes_counted_as_real_per_cm": ["14i"]}}, "mechanism": "binding first: the metal takes a new group, beside its waters or in place of one, and the bond breaks afterwards", "lowest_path_found": [{"point": "the reactants' complex", "molecules": "Y₂H₁₆O₁₀²⁺ + HPO₄²⁻", "free_energy_at_25_C_kJ_per_mol": {"ωB97M-V": -139.6, "PBE0-D3(BJ)": -131.7, "r²SCAN-D4": -144.2, "LC-ωPBE-D3(BJ)": -138.1, "ωB97M-V in C-PCM": -159.7}, "energy_without_thermal_terms_by_ωB97M-V_kJ_per_mol": -250.7, "centre": "Y6", "centre's_charge": 1.54, "centre's_neighbours": [{"atoms": "Y6–O5", "group": "OH(Y), which leaves", "length_ang": 2.237, "bond_order": 0.49, "charge": -0.83, "hydrogen_bonds_accepted": 0}, {"atoms": "Y6–O7", "group": "OH₂", "length_ang": 2.386, "bond_order": 0.32, "charge": -0.74, "hydrogen_bonds_accepted": 0, "angle_from_the_leaving_atom": 81}, {"atoms": "Y6–O8", "group": "OH", "length_ang": 2.125, "bond_order": 0.8, "charge": -0.92, "hydrogen_bonds_accepted": 0, "angle_from_the_leaving_atom": 119}, {"atoms": "Y6–O9", "group": "OH₂", "length_ang": 2.362, "bond_order": 0.33, "charge": -0.74, "hydrogen_bonds_accepted": 0, "angle_from_the_leaving_atom": 126}, {"atoms": "Y6–O16", "group": "OH", "length_ang": 2.23, "bond_order": 0.52, "charge": -0.88, "hydrogen_bonds_accepted": 2, "angle_from_the_leaving_atom": 86}]}, {"point": "saddle 1", "what": "Between the two ends of its descents, Y6–O13 forms.", "unstable_mode_per_cm": "62i", "that_mode_mostly_changes": ["Y6–O13"], "free_energy_at_25_C_kJ_per_mol": {"ωB97M-V": -131.6, "PBE0-D3(BJ)": -119.0, "r²SCAN-D4": -131.3, "LC-ωPBE-D3(BJ)": -129.0, "ωB97M-V in C-PCM": -165.4}, "energy_without_thermal_terms_by_ωB97M-V_kJ_per_mol": -230.7, "centre": "Y6", "centre's_charge": 1.5, "centre's_neighbours": [{"atoms": "Y6–O5", "group": "OH(Y), which leaves", "length_ang": 2.236, "bond_order": 0.49, "charge": -0.82, "hydrogen_bonds_accepted": 0}, {"atoms": "Y6–O3", "group": "OH", "length_ang": 2.229, "bond_order": 0.52, "charge": -0.87, "hydrogen_bonds_accepted": 2, "angle_from_the_leaving_atom": 91}, {"atoms": "Y6–O8", "group": "OH", "length_ang": 2.128, "bond_order": 0.79, "charge": -0.92, "hydrogen_bonds_accepted": 0, "angle_from_the_leaving_atom": 112}, {"atoms": "Y6–O9", "group": "OH₂", "length_ang": 2.38, "bond_order": 0.33, "charge": -0.74, "hydrogen_bonds_accepted": 0, "angle_from_the_leaving_atom": 86}, {"atoms": "Y6–O13", "group": "O(P)", "length_ang": 3.192, "bond_order": 0.07, "charge": -1.02, "hydrogen_bonds_accepted": 2, "angle_from_the_leaving_atom": 81}, {"atoms": "Y6–O17", "group": "OH₂", "length_ang": 2.39, "bond_order": 0.3, "charge": -0.74, "hydrogen_bonds_accepted": 0, "angle_from_the_leaving_atom": 134}]}, {"point": "intermediate 1", "what": "an intermediate with the bond whole, and a new group other than water on the metal", "molecules": "Y₂H₁₇PO₁₄", "free_energy_at_25_C_kJ_per_mol": {"ωB97M-V": -175.8, "PBE0-D3(BJ)": -152.8, "r²SCAN-D4": -170.9, "LC-ωPBE-D3(BJ)": -168.2, "ωB97M-V in C-PCM": -222.4}, "energy_without_thermal_terms_by_ωB97M-V_kJ_per_mol": -273.5, "centre": "Y6", "centre's_charge": 1.39, "centre's_neighbours": [{"atoms": "Y6–O5", "group": "OH(Y), which leaves", "length_ang": 2.256, "bond_order": 0.47, "charge": -0.82, "hydrogen_bonds_accepted": 0}, {"atoms": "Y6–O7", "group": "OH₂", "length_ang": 2.407, "bond_order": 0.3, "charge": -0.75, "hydrogen_bonds_accepted": 0, "angle_from_the_leaving_atom": 81}, {"atoms": "Y6–O8", "group": "OH₂", "length_ang": 2.424, "bond_order": 0.3, "charge": -0.7, "hydrogen_bonds_accepted": 0, "angle_from_the_leaving_atom": 167}, {"atoms": "Y6–O9", "group": "OH", "length_ang": 2.112, "bond_order": 0.84, "charge": -0.89, "hydrogen_bonds_accepted": 0, "angle_from_the_leaving_atom": 102}, {"atoms": "Y6–O14", "group": "O(P)", "length_ang": 2.242, "bond_order": 0.5, "charge": -0.99, "hydrogen_bonds_accepted": 0, "angle_from_the_leaving_atom": 88}, {"atoms": "Y6–O15", "group": "OH₂", "length_ang": 2.427, "bond_order": 0.28, "charge": -0.76, "hydrogen_bonds_accepted": 0, "angle_from_the_leaving_atom": 92}]}, {"point": "saddle 2", "what": "Between the two ends of its descents, Y6–O10 forms and H30 moves from O10 to O5.", "unstable_mode_per_cm": "776i", "that_mode_mostly_changes": ["O10–H30", "O5–H30"], "free_energy_at_25_C_kJ_per_mol": {"ωB97M-V": -144.4, "PBE0-D3(BJ)": -126.5, "r²SCAN-D4": -149.2, "LC-ωPBE-D3(BJ)": -142.2, "ωB97M-V in C-PCM": -175.8}, "energy_without_thermal_terms_by_ωB97M-V_kJ_per_mol": -228.7, "note": "By ωB97M-V, with the thermal terms, it lies under a neighbouring minimum, and so is no barrier from that side.", "centre": "Y6", "centre's_charge": 1.43, "centre's_neighbours": [{"atoms": "Y6–O5", "group": "OH₂(Y), which leaves", "length_ang": 2.493, "bond_order": 0.24, "charge": -0.73, "hydrogen_bonds_accepted": 0}, {"atoms": "Y6–O7", "group": "OH₂", "length_ang": 2.435, "bond_order": 0.31, "charge": -0.73, "hydrogen_bonds_accepted": 0, "angle_from_the_leaving_atom": 129}, {"atoms": "Y6–O8", "group": "OH₂", "length_ang": 2.395, "bond_order": 0.34, "charge": -0.68, "hydrogen_bonds_accepted": 0, "angle_from_the_leaving_atom": 155}, {"atoms": "Y6–O9", "group": "OH", "length_ang": 2.136, "bond_order": 0.74, "charge": -0.94, "hydrogen_bonds_accepted": 0, "angle_from_the_leaving_atom": 85}, {"atoms": "Y6–O10", "group": "O(P)", "length_ang": 2.678, "bond_order": 0.18, "charge": -0.99, "hydrogen_bonds_accepted": 1, "angle_from_the_leaving_atom": 55}, {"atoms": "Y6–O14", "group": "O(P)", "length_ang": 2.311, "bond_order": 0.39, "charge": -1.01, "hydrogen_bonds_accepted": 1, "angle_from_the_leaving_atom": 80}, {"atoms": "Y6–O15", "group": "OH₂", "length_ang": 2.316, "bond_order": 0.4, "charge": -0.73, "hydrogen_bonds_accepted": 0, "angle_from_the_leaving_atom": 79}], "other_changing_bonds": [{"atoms": "O5–H30", "length_ang": 1.169, "bond_order": 0.44}, {"atoms": "O10–H30", "length_ang": 1.256, "bond_order": 0.37}], "other_imaginary_modes_counted_as_real_per_cm": ["41i"]}, {"point": "intermediate 2", "what": "an intermediate with the bond whole, and a new group other than water on the metal", "molecules": "Y₂H₁₇PO₁₄", "free_energy_at_25_C_kJ_per_mol": {"ωB97M-V": -141.9, "PBE0-D3(BJ)": -118.9, "r²SCAN-D4": -140.1, "LC-ωPBE-D3(BJ)": -136.2, "ωB97M-V in C-PCM": -155.0}, "energy_without_thermal_terms_by_ωB97M-V_kJ_per_mol": -246.5, "centre": "Y6", "centre's_charge": 1.49, "centre's_neighbours": [{"atoms": "Y6–O5", "group": "OH₂(Y), which leaves", "length_ang": 2.466, "bond_order": 0.26, "charge": -0.67, "hydrogen_bonds_accepted": 0}, {"atoms": "Y6–O7", "group": "OH₂", "length_ang": 2.383, "bond_order": 0.32, "charge": -0.73, "hydrogen_bonds_accepted": 0, "angle_from_the_leaving_atom": 95}, {"atoms": "Y6–O8", "group": "OH₂", "length_ang": 2.375, "bond_order": 0.34, "charge": -0.68, "hydrogen_bonds_accepted": 0, "angle_from_the_leaving_atom": 168}, {"atoms": "Y6–O9", "group": "OH₂", "length_ang": 2.391, "bond_order": 0.33, "charge": -0.73, "hydrogen_bonds_accepted": 0, "angle_from_the_leaving_atom": 73}, {"atoms": "Y6–O10", "group": "O(P)", "length_ang": 2.273, "bond_order": 0.49, "charge": -1.04, "hydrogen_bonds_accepted": 0, "angle_from_the_leaving_atom": 79}, {"atoms": "Y6–O14", "group": "O(P)", "length_ang": 2.311, "bond_order": 0.42, "charge": -1.0, "hydrogen_bonds_accepted": 1, "angle_from_the_leaving_atom": 76}, {"atoms": "Y6–O16", "group": "OH₂", "length_ang": 2.381, "bond_order": 0.33, "charge": -0.69, "hydrogen_bonds_accepted": 0, "angle_from_the_leaving_atom": 110}], "imaginary_modes_counted_as_real_per_cm": ["31i"]}, {"point": "saddle 3", "what": "Between the two ends of its descents, Y6–O5 breaks.", "unstable_mode_per_cm": "46i", "that_mode_mostly_changes": ["O5–Y6"], "free_energy_at_25_C_kJ_per_mol": {"ωB97M-V": -144.1, "PBE0-D3(BJ)": -124.5, "r²SCAN-D4": -144.1, "LC-ωPBE-D3(BJ)": -140.8, "ωB97M-V in C-PCM": -173.2}, "energy_without_thermal_terms_by_ωB97M-V_kJ_per_mol": -233.7, "note": "By ωB97M-V, with the thermal terms, it lies under a neighbouring minimum, and so is no barrier from that side.", "centre": "Y6", "centre's_charge": 1.43, "centre's_neighbours": [{"atoms": "Y6–O5", "group": "OH₂(Y), which leaves", "length_ang": 2.97, "bond_order": 0.1, "charge": -0.68, "hydrogen_bonds_accepted": 0}, {"atoms": "Y6–O7", "group": "OH₂", "length_ang": 2.317, "bond_order": 0.39, "charge": -0.73, "hydrogen_bonds_accepted": 0, "angle_from_the_leaving_atom": 75}, {"atoms": "Y6–O8", "group": "OH₂", "length_ang": 2.395, "bond_order": 0.33, "charge": -0.68, "hydrogen_bonds_accepted": 0, "angle_from_the_leaving_atom": 151}, {"atoms": "Y6–O9", "group": "OH", "length_ang": 2.137, "bond_order": 0.74, "charge": -0.94, "hydrogen_bonds_accepted": 0, "angle_from_the_leaving_atom": 79}, {"atoms": "Y6–O10", "group": "O(P)", "length_ang": 2.384, "bond_order": 0.35, "charge": -1.03, "hydrogen_bonds_accepted": 1, "angle_from_the_leaving_atom": 56}, {"atoms": "Y6–O14", "group": "O(P)", "length_ang": 2.34, "bond_order": 0.37, "charge": -1.02, "hydrogen_bonds_accepted": 1, "angle_from_the_leaving_atom": 81}, {"atoms": "Y6–O15", "group": "OH₂", "length_ang": 2.419, "bond_order": 0.31, "charge": -0.73, "hydrogen_bonds_accepted": 0, "angle_from_the_leaving_atom": 133}]}, {"point": "the products' complex", "molecules": "YH₇PO₈⁻ + YH₈O₅⁺ + H₂O", "free_energy_at_25_C_kJ_per_mol": {"ωB97M-V": -145.5, "PBE0-D3(BJ)": -141.8, "r²SCAN-D4": -151.9, "LC-ωPBE-D3(BJ)": -149.5, "ωB97M-V in C-PCM": -166.5}, "energy_without_thermal_terms_by_ωB97M-V_kJ_per_mol": -236.9, "centre": "Y6", "centre's_charge": 1.49, "centre's_neighbours": [{"atoms": "Y6–O5", "group": "OH(Y), which leaves", "length_ang": 4.169, "bond_order": 0, "charge": -0.89, "hydrogen_bonds_accepted": 1}, {"atoms": "Y6–O7", "group": "OH", "length_ang": 2.208, "bond_order": 0.56, "charge": -0.88, "hydrogen_bonds_accepted": 1}, {"atoms": "Y6–O8", "group": "OH₂", "length_ang": 2.361, "bond_order": 0.35, "charge": -0.72, "hydrogen_bonds_accepted": 0}, {"atoms": "Y6–O9", "group": "OH₂", "length_ang": 2.33, "bond_order": 0.38, "charge": -0.73, "hydrogen_bonds_accepted": 0}, {"atoms": "Y6–O10", "group": "O(P)", "length_ang": 2.297, "bond_order": 0.45, "charge": -1.05, "hydrogen_bonds_accepted": 0}, {"atoms": "Y6–O14", "group": "O(P)", "length_ang": 2.292, "bond_order": 0.43, "charge": -0.98, "hydrogen_bonds_accepted": 1}, {"atoms": "Y6–O16", "group": "OH₂", "length_ang": 2.399, "bond_order": 0.31, "charge": -0.69, "hydrogen_bonds_accepted": 0}]}], "barrier": {"at_25_C_kJ_per_mol": {"ωB97M-V": 46.8, "PBE0-D3(BJ)": 53.3, "r²SCAN-D4": 47.3, "LC-ωPBE-D3(BJ)": 50.2, "ωB97M-V in C-PCM": 67.4}, "range_over_the_methods_kJ_per_mol": 20.6, "that_range_as_percent_of_ωB97M-V's_barrier": 44, "by_ωB97M-V_it_runs": "from intermediate 3, a side well that is reached more easily than that top, to intermediate 2", "its_parts_by_ωB97M-V_kJ_per_mol": {"energy_in_a_vacuum": 90.4, "the_continuum": -58.5, "zero_point_energy": 10.3, "thermal_enthalpy": -3.0, "minus_T_times_entropy": 7.6}, "the_same_rise_by_the_structures'_B3LYP-D4_kJ_per_mol": 54.1}, "rates": [{"celsius": 25, "barrier_by_ωB97M-V_kJ_per_mol": 46.8, "log10_of_the_rate_per_second_with_1_mol_per_L_of_etchant": {"ωB97M-V": 4.6, "PBE0-D3(BJ)": 3.4, "r²SCAN-D4": 4.5, "LC-ωPBE-D3(BJ)": 4.0, "ωB97M-V in C-PCM": 1.0}}, {"celsius": 80, "barrier_by_ωB97M-V_kJ_per_mol": 47.7, "log10_of_the_rate_per_second_with_1_mol_per_L_of_etchant": {"ωB97M-V": 5.8, "PBE0-D3(BJ)": 4.9, "r²SCAN-D4": 5.7, "LC-ωPBE-D3(BJ)": 5.3, "ωB97M-V in C-PCM": 2.7}}, {"celsius": 160, "barrier_by_ωB97M-V_kJ_per_mol": 48.8, "log10_of_the_rate_per_second_with_1_mol_per_L_of_etchant": {"ωB97M-V": 7.1, "PBE0-D3(BJ)": 6.3, "r²SCAN-D4": 7.0, "LC-ωPBE-D3(BJ)": 6.7, "ωB97M-V in C-PCM": 4.5}}], "another_path": {"mechanism": "binding first: the metal takes a new group, beside its waters or in place of one, and the bond breaks afterwards", "points": ["the reactants' complex", "saddle 1", "intermediate 1", {"point": "saddle 4", "what": "Between the two ends of its descents, Y6–O10 forms, Y6–O5 breaks and H30 moves from O10 to O5.", "unstable_mode_per_cm": "77i", "that_mode_mostly_changes": ["Y6–O10", "O10–H30"], "free_energy_at_25_C_kJ_per_mol": {"ωB97M-V": -134.9, "PBE0-D3(BJ)": -117.4, "r²SCAN-D4": -138.8, "LC-ωPBE-D3(BJ)": -132.7, "ωB97M-V in C-PCM": -162.5}, "energy_without_thermal_terms_by_ωB97M-V_kJ_per_mol": -225.6, "centre": "Y6", "centre's_charge": 1.4, "centre's_neighbours": [{"atoms": "Y6–O5", "group": "OH₂(Y), which leaves", "length_ang": 2.553, "bond_order": 0.21, "charge": -0.7, "hydrogen_bonds_accepted": 0}, {"atoms": "Y6–O7", "group": "OH₂", "length_ang": 2.456, "bond_order": 0.29, "charge": -0.73, "hydrogen_bonds_accepted": 0, "angle_from_the_leaving_atom": 127}, {"atoms": "Y6–O8", "group": "OH₂", "length_ang": 2.398, "bond_order": 0.33, "charge": -0.68, "hydrogen_bonds_accepted": 0, "angle_from_the_leaving_atom": 160}, {"atoms": "Y6–O9", "group": "OH", "length_ang": 2.152, "bond_order": 0.71, "charge": -0.96, "hydrogen_bonds_accepted": 0, "angle_from_the_leaving_atom": 84}, {"atoms": "Y6–O10", "group": "O(P)", "length_ang": 2.878, "bond_order": 0.13, "charge": -1.04, "hydrogen_bonds_accepted": 1, "angle_from_the_leaving_atom": 53}, {"atoms": "Y6–O14", "group": "O(P)", "length_ang": 2.286, "bond_order": 0.41, "charge": -1.0, "hydrogen_bonds_accepted": 1, "angle_from_the_leaving_atom": 78}, {"atoms": "Y6–O15", "group": "OH", "length_ang": 2.213, "bond_order": 0.57, "charge": -0.86, "hydrogen_bonds_accepted": 1, "angle_from_the_leaving_atom": 81}], "other_changing_bonds": [{"atoms": "O5–H30", "length_ang": 1.084, "bond_order": 0.54}, {"atoms": "O10–H30", "length_ang": 1.381, "bond_order": 0.27}]}, "the products' complex"], "barrier_at_25_C_kJ_per_mol": {"ωB97M-V": 53.8, "PBE0-D3(BJ)": 54.8, "r²SCAN-D4": 48.6, "LC-ωPBE-D3(BJ)": 53.6, "ωB97M-V in C-PCM": 59.9}}, "other_minima": [{"point": "intermediate 3", "what": "an intermediate with the bond whole, and a new group other than water on the metal", "molecules": "Y₂H₁₅PO₁₃ + H₂O", "free_energy_at_25_C_kJ_per_mol": {"ωB97M-V": -188.7, "PBE0-D3(BJ)": -172.2, "r²SCAN-D4": -187.4, "LC-ωPBE-D3(BJ)": -186.4, "ωB97M-V in C-PCM": -219.0}, "energy_without_thermal_terms_by_ωB97M-V_kJ_per_mol": -278.4, "centre": "Y6", "centre's_charge": 1.45, "centre's_neighbours": [{"atoms": "Y6–O5", "group": "OH(Y), which leaves", "length_ang": 2.253, "bond_order": 0.48, "charge": -0.82, "hydrogen_bonds_accepted": 0}, {"atoms": "Y6–O8", "group": "OH₂", "length_ang": 2.402, "bond_order": 0.31, "charge": -0.69, "hydrogen_bonds_accepted": 0, "angle_from_the_leaving_atom": 85}, {"atoms": "Y6–O9", "group": "OH", "length_ang": 2.21, "bond_order": 0.56, "charge": -0.89, "hydrogen_bonds_accepted": 1, "angle_from_the_leaving_atom": 90}, {"atoms": "Y6–O10", "group": "O(P)", "length_ang": 2.304, "bond_order": 0.43, "charge": -1.06, "hydrogen_bonds_accepted": 0, "angle_from_the_leaving_atom": 91}, {"atoms": "Y6–O14", "group": "O(P)", "length_ang": 2.311, "bond_order": 0.41, "charge": -1.0, "hydrogen_bonds_accepted": 1, "angle_from_the_leaving_atom": 97}, {"atoms": "Y6–O16", "group": "OH₂", "length_ang": 2.382, "bond_order": 0.33, "charge": -0.72, "hydrogen_bonds_accepted": 0, "angle_from_the_leaving_atom": 166}]}], "ways_into_side_wells": [{"from": "intermediate 1", "to": "intermediate 3", "point": "saddle 5", "what": "Between the two ends of its descents, Y6–O10 forms.", "unstable_mode_per_cm": "89i", "that_mode_mostly_changes": ["Y6–O10"], "free_energy_at_25_C_kJ_per_mol": {"ωB97M-V": -157.4, "PBE0-D3(BJ)": -134.5, "r²SCAN-D4": -153.3, "LC-ωPBE-D3(BJ)": -153.1, "ωB97M-V in C-PCM": -179.3}, "energy_without_thermal_terms_by_ωB97M-V_kJ_per_mol": -248.4, "centre": "Y6", "centre's_charge": 1.43, "centre's_neighbours": [{"atoms": "Y6–O5", "group": "OH(Y), which leaves", "length_ang": 2.249, "bond_order": 0.49, "charge": -0.82, "hydrogen_bonds_accepted": 0}, {"atoms": "Y6–O7", "group": "OH", "length_ang": 2.185, "bond_order": 0.63, "charge": -0.85, "hydrogen_bonds_accepted": 1, "angle_from_the_leaving_atom": 88}, {"atoms": "Y6–O8", "group": "OH₂", "length_ang": 2.446, "bond_order": 0.28, "charge": -0.7, "hydrogen_bonds_accepted": 0, "angle_from_the_leaving_atom": 168}, {"atoms": "Y6–O9", "group": "OH₂", "length_ang": 2.416, "bond_order": 0.31, "charge": -0.75, "hydrogen_bonds_accepted": 0, "angle_from_the_leaving_atom": 115}, {"atoms": "Y6–O10", "group": "O(P)", "length_ang": 2.96, "bond_order": 0.11, "charge": -1.1, "hydrogen_bonds_accepted": 1, "angle_from_the_leaving_atom": 79}, {"atoms": "Y6–O14", "group": "O(P)", "length_ang": 2.248, "bond_order": 0.47, "charge": -0.99, "hydrogen_bonds_accepted": 1, "angle_from_the_leaving_atom": 93}, {"atoms": "Y6–O15", "group": "OH₂", "length_ang": 2.43, "bond_order": 0.29, "charge": -0.7, "hydrogen_bonds_accepted": 0, "angle_from_the_leaving_atom": 90}]}], "net_reaction": {"about": "That bond's reaction with the neutral reagent, between separate molecules in the continuum with no explicit water, each at 1 mol/L but for water, which is pure. The form of [OH][Y]([OH])(<-[OH2])[O][Y]([OH])([OH])<-[OH2] that is used has OH(Y) and OH(Y)(Y) in place of the named form's O(Y)(Y) and OH₂(Y), since none was found that is clearly lower by ωB97M-V. The form of O=P(O)(O)[O][Y]([OH])([OH])<-[OH2] that is used has O(P) and OH₂(Y) in place of the named form's OH(P) and OH(Y), since none was found that is clearly lower by ωB97M-V. Against eight measured equilibria, ωB97M-V's net reactions are 28 kJ/mol (109%) too favourable for the four in which HF replaces a borate's OH, and 6 (47%) off on average for the rest.", "smiles": "O=P(O)(O)O + [OH][Y]([OH])(<-[OH2])[O][Y]([OH])([OH])<-[OH2] >> O=P(O)(O)[O][Y]([OH])([OH])<-[OH2] + [OH][Y]([OH])([OH])<-[OH2]", "free_energy_at_25_C_kJ_per_mol": {"ωB97M-V": -35.5, "PBE0-D3(BJ)": -32.4, "r²SCAN-D4": -31.8, "LC-ωPBE-D3(BJ)": -37.7, "CCSD(T)": -36.5, "ωB97M-V in C-PCM": 11.5}, "energy_without_thermal_terms_by_ωB97M-V_kJ_per_mol": -41.7}, "other_saddles_or_held_points": {"about": "These are the structures' own B3LYP-D4 energies, with no thermal terms, above the reactants' complex. None is on the paths above.", "list": [{"between": ["intermediate 1", "an intermediate with the bond whole, and a new group other than water on the metal"], "is_a_saddle": true, "energy_kJ_per_mol": 8.4, "changing_bonds_ang": ["O–H 1.26", "O–H 1.17"]}, {"between": ["intermediate 1", "an intermediate with the bond whole, and a new group other than water on the metal"], "is_a_saddle": true, "energy_kJ_per_mol": 11.2, "changing_bonds_ang": ["Y–O 3.00"]}, {"between": ["intermediate 3", "an intermediate with the bond whole, and a new group other than water on the metal"], "is_a_saddle": true, "energy_kJ_per_mol": 24.6, "changing_bonds_ang": ["O–H 1.31", "O–H 1.13"]}, {"between": ["the reactants' complex", "an intermediate with the bond whole, and a new group other than water on the metal"], "is_a_saddle": false, "energy_kJ_per_mol": 26.6, "changing_bonds_ang": ["Y–O 3.94"]}, {"between": ["the products' complex", "intermediate 3"], "is_a_saddle": true, "energy_kJ_per_mol": 32.2, "changing_bonds_ang": ["O–Y 3.17"]}, {"between": ["intermediate 2", "an intermediate with the bond whole, and a new group other than water on the metal"], "is_a_saddle": true, "energy_kJ_per_mol": 35.3, "changing_bonds_ang": ["O–H 1.33", "O–H 1.11"]}, {"between": ["intermediate 3", "intermediate 2"], "is_a_saddle": true, "energy_kJ_per_mol": 35.7, "changing_bonds_ang": ["O–H 1.22", "O–H 1.35", "O–H 1.11", "O–H 1.21"]}, {"between": ["the products' complex", "an intermediate with the bond whole, and a new group other than water on the metal"], "is_a_saddle": true, "energy_kJ_per_mol": 51.6, "changing_bonds_ang": ["O–H 1.38", "O–Y 3.06", "O–H 1.09"]}]}, "starts_in_the_search": 9114, "series": ["M(OH)₂(H₂O)–OM(OH)₂(H₂O), in which what changes is the element M", "Y(OH)₂(H₂O)–OY(OH)₂(H₂O) with each etchant"], "structures_ang": {"the separate cluster": ["O 2.462 2.330 1.285", "Y 1.406 0.470 1.296", "O 2.403 -1.088 2.382", "O -0.642 0.693 2.077", "O 0.980 -0.240 -0.800", "Y -1.080 -0.512 -1.600", "O -1.293 -2.399 -2.552", "O -2.215 -0.353 0.407", "O -1.577 1.175 -2.803", "H 3.329 2.577 1.630", "H 3.303 -1.110 2.731", "H -1.615 0.081 1.150", "H -0.979 1.528 2.429", "H -1.569 -2.657 -3.440", "H -2.640 -1.133 0.794", "H 1.728 -0.575 -1.316", "H -2.001 1.212 -3.670"], "the reactants' complex": ["O -1.847 0.387 -0.222", "Y -0.338 0.068 -2.049", "O 1.306 -1.639 -1.722", "O -0.049 0.186 -4.155", "O 1.306 1.122 -0.901", "Y 0.996 1.918 1.167", "O 2.298 -0.014 1.683", "O 2.224 3.512 1.850", "O -0.285 0.886 2.863", "O 1.061 -2.133 0.836", "P -0.375 -2.494 1.247", "O -1.096 -3.269 0.156", "O -0.265 -3.448 2.564", "O -1.170 -1.295 1.760", "O -1.588 -1.959 -2.049", "O -0.877 2.820 0.360", "O -1.128 2.340 -2.192", "H -1.656 -0.246 0.524", "H 1.160 -2.459 -2.219", "H -0.620 -0.001 2.507", "H -0.329 0.745 -4.889", "H 1.825 -0.865 1.402", "H 2.973 3.980 1.460", "H 2.166 0.689 -1.006", "H -1.071 1.370 3.159", "H 2.543 -0.137 2.612", "H 1.265 -1.896 -0.746", "H 0.247 -4.257 2.403", "H -2.549 -1.865 -2.131", "H -1.428 -2.490 -1.200", "H -1.373 3.522 0.803", "H -1.683 1.299 0.140", "H -1.044 2.707 -1.251", "H -0.601 2.918 -2.764"], "saddle 1": ["O -2.944 -1.150 -2.695", "Y -0.967 0.069 -2.026", "O -1.751 1.614 1.209", "O -0.715 0.791 -3.982", "O 0.608 1.208 -0.899", "Y 0.474 1.746 1.267", "O 0.337 -1.851 -2.276", "O 0.848 3.814 1.598", "O 2.786 1.192 1.359", "O 2.148 -3.311 2.165", "P 1.770 -2.195 1.028", "O 1.455 -2.955 -0.254", "O 0.543 -1.433 1.549", "O 3.022 -1.337 0.963", "O -1.581 -0.854 0.106", "O -2.487 1.742 -1.262", "O 0.398 0.461 3.281", "H -3.020 -1.461 -3.612", "H -2.344 1.862 1.931", "H 2.917 0.189 1.227", "H -0.676 1.095 -4.893", "H 0.794 -2.279 -1.468", "H 0.201 4.519 1.735", "H 1.401 1.482 -1.382", "H 3.269 1.428 2.165", "H 0.967 -1.892 -3.010", "H -2.292 1.836 -0.266", "H -3.260 -1.882 -2.141", "H -1.845 -0.055 0.635", "H -0.774 -1.181 0.604", "H 1.441 -3.963 2.300", "H -2.385 2.623 -1.652", "H 1.149 0.549 3.888", "H 0.513 -0.424 2.809"], "intermediate 1": ["O -0.076 -1.299 -2.021", "Y 0.486 -1.998 0.032", "O 2.249 -3.231 -0.072", "O -0.596 -4.151 -0.363", "O 1.606 -0.036 0.147", "Y 0.896 1.942 -0.674", "O 1.287 0.776 -2.743", "O -0.119 3.759 -1.916", "O 2.628 3.138 -0.497", "O -2.180 0.779 1.253", "P -1.135 1.466 2.136", "O -1.917 2.539 3.079", "O -0.452 0.547 3.124", "O -0.158 2.286 1.274", "O -1.261 1.002 -1.268", "O 0.550 -1.781 2.433", "O -1.827 -1.745 0.670", "H -0.459 -1.898 -2.676", "H 2.327 -4.193 -0.063", "H -0.129 -4.843 -0.856", "H -1.521 -4.194 -0.655", "H 0.822 -0.119 -2.594", "H -1.083 3.797 -2.019", "H 1.432 -1.834 2.831", "H 3.321 3.804 -0.521", "H -2.405 3.205 2.567", "H 2.217 0.575 -2.928", "H 0.168 4.673 -1.762", "H -1.042 0.084 -1.583", "H 2.071 0.053 0.992", "H -2.012 -0.798 0.957", "H 0.171 -0.889 2.716", "H -1.729 0.895 -0.398", "H -2.129 -2.310 1.397"], "saddle 2": ["O 0.576 0.368 3.097", "Y -1.375 -0.335 1.917", "O -2.919 -0.448 0.324", "O -0.914 1.819 0.938", "O 0.128 -1.338 0.418", "Y 0.665 -0.439 -1.844", "O 2.831 0.195 -2.756", "O 0.145 0.422 -4.017", "O 1.060 -2.471 -2.367", "O 2.392 -0.614 0.195", "P 2.498 0.973 0.251", "O 2.456 1.474 1.686", "O 3.735 1.387 -0.536", "O 1.200 1.391 -0.538", "O -1.647 -0.308 -1.845", "O -2.603 1.119 3.390", "O -1.854 -1.994 3.119", "H 0.998 -0.295 3.663", "H -3.558 -1.174 0.317", "H -0.103 1.725 0.346", "H -1.618 2.172 0.375", "H 2.819 0.769 -3.537", "H 0.799 0.360 -4.733", "H 1.725 -3.100 -2.059", "H -2.819 2.019 3.098", "H 1.324 0.806 2.567", "H 3.327 0.703 -2.047", "H -0.710 0.203 -4.420", "H -2.140 0.240 -2.473", "H 1.260 -1.063 0.501", "H 0.052 -2.304 0.364", "H -3.401 0.785 3.830", "H -2.214 -0.372 -0.967", "H -2.114 -2.673 3.748"], "intermediate 2": ["O -1.286 -2.115 3.169", "Y -1.665 -0.453 1.844", "O -2.174 -1.472 -0.107", "O -1.592 1.718 0.775", "O 0.646 -0.777 0.834", "Y 0.925 -0.150 -1.535", "O -1.396 0.251 -1.898", "O 1.004 0.898 -3.665", "O -0.142 -2.289 -1.517", "O 2.799 0.745 -0.610", "P 2.103 1.861 0.250", "O 1.923 1.309 1.689", "O 2.799 3.198 0.204", "O 0.681 1.874 -0.446", "O -0.228 0.959 3.226", "O 2.599 -1.520 -2.530", "O -3.644 0.035 2.570", "H -0.968 -2.164 -0.939", "H -3.039 -1.891 -0.213", "H -1.707 2.462 1.384", "H -0.693 1.856 0.330", "H -1.675 1.156 -1.690", "H 0.453 1.685 -3.813", "H 0.366 -3.015 -1.124", "H 3.458 -1.135 -2.769", "H -0.588 -2.356 3.790", "H -1.874 -0.346 -1.231", "H 1.871 1.105 -4.051", "H 0.103 0.552 4.041", "H 1.233 -0.101 1.317", "H 0.984 -1.662 1.045", "H 2.374 -2.139 -3.243", "H 0.587 1.215 2.702", "H -4.238 0.706 2.208"], "saddle 3": ["O 1.145 0.080 2.953", "Y -0.942 -0.735 2.150", "O -2.624 -1.062 0.743", "O -0.944 1.503 1.291", "O 0.421 -1.616 0.428", "Y 0.396 -0.082 -2.115", "O -1.834 -0.264 -1.513", "O -0.723 0.723 -4.074", "O 0.831 -2.053 -2.817", "O 2.289 -0.231 -0.674", "P 2.278 1.284 -0.234", "O 2.530 1.450 1.259", "O 3.255 2.066 -1.113", "O 0.798 1.677 -0.625", "O 2.107 1.115 -3.336", "O -2.170 0.476 3.818", "O -1.008 -2.425 3.402", "H 1.743 -0.566 3.359", "H -2.192 -0.606 -0.590", "H -0.765 2.213 1.925", "H -0.266 1.615 0.546", "H -2.485 0.363 -1.861", "H -1.549 0.298 -4.356", "H 1.520 -2.684 -2.574", "H -2.726 -0.006 4.450", "H 1.706 0.612 2.287", "H -3.061 -1.922 0.675", "H -0.223 0.898 -4.888", "H 2.663 1.583 -2.641", "H 1.303 -1.202 0.170", "H 0.447 -2.553 0.183", "H -2.669 1.273 3.575", "H 1.811 1.802 -3.953", "H -1.062 -3.025 4.152"], "the products' complex": ["O 0.388 -0.360 3.131", "Y -1.843 -0.366 2.435", "O -3.187 -0.026 0.558", "O -1.223 1.854 1.853", "O -1.600 -2.404 1.666", "Y 0.340 -0.529 -1.513", "O -1.861 -0.361 -1.557", "O 0.720 0.861 -3.384", "O 0.119 -2.437 -0.194", "O 2.369 -0.051 -0.546", "P 1.933 1.190 0.298", "O 2.116 0.960 1.801", "O 2.636 2.461 -0.172", "O 0.387 1.241 -0.058", "O 2.326 2.860 -2.756", "O 1.436 -2.100 -2.956", "O -3.038 -0.352 4.141", "H 0.785 -1.216 3.350", "H -2.669 -0.157 -0.343", "H -0.742 2.357 2.528", "H -0.571 1.721 1.082", "H -2.367 -0.880 -2.197", "H -0.046 1.218 -3.858", "H 0.931 -2.844 0.143", "H -0.575 -2.464 0.580", "H 1.089 0.157 2.581", "H -3.629 0.835 0.497", "H 1.330 1.640 -3.195", "H 3.197 2.768 -3.170", "H -1.566 -3.188 2.230", "H 1.799 -2.912 -2.567", "H 2.112 -1.779 -3.575", "H 2.482 2.726 -1.767", "H -3.579 -0.422 4.933"], "saddle 4": ["O 0.735 0.276 3.056", "Y -1.274 -0.287 1.998", "O -2.886 -0.356 0.324", "O -0.854 1.817 0.924", "O 0.088 -1.368 0.407", "Y 0.520 -0.404 -1.918", "O 2.678 0.268 -2.878", "O 0.074 0.461 -4.110", "O 0.947 -2.445 -2.449", "O 2.425 -0.712 0.216", "P 2.538 0.852 0.202", "O 2.538 1.418 1.622", "O 3.747 1.270 -0.634", "O 1.221 1.294 -0.557", "O -1.687 -0.239 -1.871", "O -2.453 1.202 3.437", "O -1.922 -1.905 3.150", "H 1.467 0.756 2.520", "H -3.494 -1.110 0.321", "H -0.045 1.690 0.330", "H -1.559 2.151 0.348", "H 3.235 0.666 -2.144", "H 0.786 0.454 -4.770", "H 1.677 -2.995 -2.138", "H -2.639 2.119 3.179", "H 0.712 0.680 3.936", "H 3.202 -0.458 -3.249", "H -0.735 0.210 -4.581", "H -2.207 0.150 -2.586", "H 1.151 -1.170 0.489", "H -0.031 -2.328 0.340", "H -3.210 0.909 3.969", "H -2.439 -0.313 -0.631", "H -2.307 -2.552 3.748"], "intermediate 3": ["O 0.427 0.229 3.020", "Y -1.026 -1.258 1.929", "O -2.367 -1.921 0.114", "O -1.862 0.874 1.219", "O 0.645 -1.624 0.457", "Y 0.795 -0.336 -1.386", "O -2.984 -0.893 3.313", "O 2.414 -1.953 -2.116", "O -1.253 -0.940 -1.961", "O 2.327 1.044 -0.359", "P 1.342 2.155 0.134", "O 1.281 2.223 1.664", "O 1.676 3.511 -0.484", "O -0.028 1.606 -0.441", "O 1.872 3.312 -3.105", "O 1.416 0.715 -3.432", "O -0.790 -3.006 3.118", "H 0.784 1.023 2.468", "H -1.964 -1.548 -0.767", "H -1.187 1.235 0.551", "H -2.720 0.875 0.769", "H -3.337 -0.002 3.463", "H 2.737 -1.956 -3.031", "H -1.869 -0.376 -2.446", "H -2.498 -2.872 -0.021", "H 1.193 -0.160 3.467", "H -3.090 -1.368 4.153", "H 2.341 -2.885 -1.855", "H 1.790 3.430 -2.106", "H 1.495 -1.831 0.871", "H 1.565 1.707 -3.366", "H 0.887 0.567 -4.230", "H 1.173 3.866 -3.485", "H -1.186 -3.442 3.881"], "saddle 5": ["O 0.711 0.757 2.943", "Y -1.320 0.208 1.943", "O -2.949 0.190 0.246", "O -0.602 2.104 0.639", "O -0.235 -1.285 0.639", "Y 0.454 -0.763 -1.437", "O -1.594 -0.137 -1.872", "O 0.717 -0.100 -3.776", "O 2.559 -1.761 -2.081", "O 2.985 -0.520 0.078", "P 2.753 1.016 0.018", "O 2.549 1.585 1.439", "O 3.865 1.744 -0.724", "O 1.384 1.175 -0.780", "O -0.149 -2.993 -2.190", "O -2.521 2.058 2.950", "O -2.128 -1.054 3.420", "H 1.098 0.125 3.566", "H -3.643 -0.482 0.308", "H 0.184 1.827 0.068", "H -1.261 2.465 0.028", "H -1.972 0.143 -2.715", "H 1.613 0.091 -4.098", "H 2.990 -1.307 -1.277", "H 3.015 -1.437 -2.872", "H 1.485 1.077 2.315", "H -2.477 0.055 -0.667", "H 0.164 0.628 -4.100", "H 0.493 -3.716 -2.097", "H 0.376 -1.856 1.127", "H -2.199 2.962 2.808", "H -2.779 2.012 3.884", "H -1.003 -3.363 -1.915", "H -2.564 -1.447 4.182"]}, "run_times": ["search by a learned potential (OrbMol-v2) plus a model of solvation (34 atoms): 1,251 s on 32 vCPUs (AMD EPYC).", "convergence of saddles, with the descents to their ends, by B3LYP-D4 in C-PCM water, in PySCF, 21 runs (34 atoms): 587 to 4,212 s each on 16 vCPUs (AMD EPYC, Intel Xeon).", "relaxation of the lowest candidates by B3LYP-D4 in C-PCM water, in PySCF, 13 runs (34 atoms): 77 to 1,736 s each on 16 vCPUs (AMD EPYC, Intel Xeon).", "search by a learned potential (OrbMol-v2) plus a model of solvation, 10 runs (15 to 34 atoms): 74 to 3,296 s each on 16 vCPUs (AMD EPYC, Intel Xeon).", "vibrations by B3LYP-D4 in C-PCM water, in PySCF, 22 runs (34 atoms): 769 to 1,530 s each on 32 vCPUs (AMD EPYC, Intel Xeon).", "def2-TZVPD single points in PySCF, in four functionals in SMD water, and in ωB97M-V also in C-PCM and a vacuum, 22 runs (34 atoms): 832 to 1,698 s each on 16 vCPUs (AMD EPYC, Intel Xeon).", "relaxation of the lowest candidates by B3LYP-D4 in C-PCM water, in PySCF, 4 runs (15 to 17 atoms): 325 to 542 s each on 8 vCPUs (AMD EPYC, Intel Xeon).", "vibrations by B3LYP-D4 in C-PCM water, in PySCF, 6 runs (15 to 17 atoms): 212 to 551 s each on 16 vCPUs (AMD EPYC, Intel Xeon).", "def2-TZVPD single points in PySCF, in four functionals in SMD water, and in ωB97M-V also in C-PCM and a vacuum, 8 runs (8 to 17 atoms): 176 to 575 s each on 4 vCPUs (AMD EPYC, Intel Xeon).", "relaxation of the lowest candidates by B3LYP-D4 in C-PCM water, in PySCF, 4 runs (8 to 17 atoms): 66 to 276 s each on 4 vCPUs (AMD EPYC, Intel Xeon).", "search by a learned potential (OrbMol-v2) plus a model of solvation, 2 runs (8 to 10 atoms): 161 to 288 s each on 4 vCPUs (AMD EPYC).", "vibrations by B3LYP-D4 in C-PCM water, in PySCF, 2 runs (8 to 10 atoms): 79 to 194 s each on 4 vCPUs (AMD EPYC)."]}